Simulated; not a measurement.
{"formula": "AgAu10Ga2", "space_group": "Fmmm", "property": "plasma frequency and Fermi velocity", "method": {"name": "r²SCAN", "program": "The DFT code and BoltzTraP2 26.3.1", "known_error": "In our tests on 28 metals, its plasma frequencies missed the measured ones by 13% in the median and were mostly too high, most of all in the magnets Fe and FeSn, at 1.7 and 2.6 times the measured."}, "notes": ["BoltzTraP2 interpolated the bands from 2835 irreducible k-points. The sums over the Fermi surface are at 300 K, without spin–orbit coupling. The plasma frequency is Drude's, unscreened. All electrons are taken to have one mean free path λ, which isn't calculated. Correlations that make electrons heavier are left out."], "values": {"plasma_frequency_eV": 5.39, "rms_fermi_velocity_1e5_m_per_s": 9.07, "resistivity_times_mean_free_path_1e-16_ohm_m2": 16.4, "lowest_plasma_frequency_eV": 4.75, "highest_plasma_frequency_eV": 6.07, "resistivity_times_mean_free_path_along_best_axis_1e-16_ohm_m2": 13.0, "resistivity_times_mean_free_path_along_worst_axis_1e-16_ohm_m2": 21.7}, "structure": {"cell": {"a": 5.624, "b": 12.151, "c": 14.406}, "sites": [["Ag", "4a", 0, 0, 0], ["Au", "8e", 0.25, 0.25, 0], ["Au", "16m", 0, 0.1257, 0.3627], ["Au", "16m", 0, 0.1418, 0.1504], ["Ga", "8d", 0.25, 0, 0.25]], "relaxed_in": "r²SCAN", "starting_structure": "a calculated one from the Alexandria database"}, "ground_state": {"method": "r²SCAN", "program": "dft", "energy_above_hull_meV_per_atom": 79, "magnetic_order": "none"}, "notes_on_the_results": {"notes": ["The plasma frequency is 6.07 eV along a, 5.28 along b and 4.75 along c, with a root mean square of 5.39. On their own k-mesh, these sums have 0.26 states per eV and atom at the Fermi level.", "The resistivity times λ is 13.0 × 10⁻¹⁶ Ω m² along a, 16.8 along b and 21.7 along c, with a harmonic mean of 16.4."]}, "run_times": {"this_property": ["r²SCAN single point with band energies, 13 runs (13 atoms, 240 k-points): from 25 s (bands at 69 k-points) to 72 s (bands at 709 k-points) on 16 vCPUs (Intel Xeon), summing to 11 min.", "BoltzTraP2, band interpolation and Boltzmann transport, 5 runs (13 atoms): from 9 s (5 bands, 69 irreducible k-points) to 52 s (6 bands, 2,835 irreducible k-points) on 4 vCPUs (AMD EPYC), summing to 92 s.", "Together these used 3.2 vCPU-hours."]}}